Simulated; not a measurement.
{"formula": "Y2RuIrGa4", "space_group": "Amm2", "property": "plasma frequency and Fermi velocity", "method": {"name": "r²SCAN", "program": "The DFT code and BoltzTraP2 26.3.1", "known_error": "In our tests on 28 metals, its plasma frequencies missed the measured ones by 13% in the median and were mostly too high, most of all in the magnets Fe and FeSn, at 1.7 and 2.6 times the measured."}, "notes": ["BoltzTraP2 interpolated the bands from 630 irreducible k-points. The sums over the Fermi surface are at 300 K, without spin–orbit coupling. The plasma frequency is Drude's, unscreened. All electrons are taken to have one mean free path λ, which isn't calculated. Correlations that make electrons heavier are left out."], "structure": {"cell": {"a": 6.721, "b": 4.276, "c": 10.151}, "sites": [["Y", "2a", 0, 0, 0], ["Y", "2b", 0.5, 0, 0.1582], ["Ru", "2a", 0, 0, 0.2822], ["Ir", "2b", 0.5, 0, 0.8735], ["Ga", "4c", 0.1939, 0, 0.7159], ["Ga", "4c", 0.3052, 0, 0.4382]], "relaxed_in": "r²SCAN", "starting_structure": "a calculated one from the Open Quantum Materials Database"}, "values": {"plasma_frequency_eV": 4.13, "rms_fermi_velocity_1e5_m_per_s": 4.04, "resistivity_times_mean_free_path_1e-16_ohm_m2": 13.0, "lowest_plasma_frequency_eV": 3.4, "highest_plasma_frequency_eV": 5.0, "resistivity_times_mean_free_path_along_best_axis_1e-16_ohm_m2": 9.44, "resistivity_times_mean_free_path_along_worst_axis_1e-16_ohm_m2": 16.2}, "ground_state": {"method": "r²SCAN", "program": "dft", "energy_above_hull_meV_per_atom": 54, "magnetic_order": "none"}, "notes_on_the_results": {"notes": ["The plasma frequency is 5.00 eV along b, 3.83 along a and 3.40 along c, with a root mean square of 4.13. On their own k-mesh, these sums have 0.73 states per eV and atom at the Fermi level.", "The resistivity times λ is 9.44 × 10⁻¹⁶ Ω m² along b, 15.9 along a and 16.2 along c, with a harmonic mean of 13.0."]}, "run_times": {"this_property": ["r²SCAN single point with band energies (8 atoms, 288 k-points, bands at 102 k-points): 27 s on 4 vCPUs (AMD EPYC).", "r²SCAN single point with band energies, 4 runs (8 atoms, 288 k-points): from 12 s (bands at 240 k-points) to 23 s (bands at 630 k-points) on 16 vCPUs (AMD EPYC), summing to 72 s.", "BoltzTraP2, band interpolation and Boltzmann transport, 3 runs (8 atoms, 6 bands): from 4 s (102 irreducible k-points) to 7 s (630 irreducible k-points) on 4 vCPUs (AMD EPYC), summing to 16 s.", "Together these used 22 vCPU-minutes."]}}